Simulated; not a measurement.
{"formula": "CaCuTeO5", "space_group": "C2/c", "property": "orbital make-up of the electronic states", "method": {"name": "r²SCAN+U (U = 3 eV on Cu), with Löwdin's projections of the states", "program": "our DFT code", "known_error": "In our tests on eleven compounds of Cr to Ni, VASP's U, which acts on other orbitals than our DFT code's, gave the d states 1 to 9 points more of the valence edge, in one made the lowest empty state another band's, and moved the d states' centre up by up to 0.4 eV and the anion's p down by up to 0.6 in the five where those were compared, while another choice of orbitals often changes a share by 10 to 60% of itself."}, "notes": ["Our DFT code projects the states on free atoms' orbitals, made orthogonal by Löwdin's method, and our own script averages over energy, so counts and shares are approximate.", "A shell's centre is the mean energy of the middle 80% of its filled states, over all its element's atoms, and its marks are the means around their 10% and 90% points. Its count includes its share of the bonds, so a formally empty shell has one too.", "What a shell has below the lowest energy that is counted, as in the 2s bands of N, O and F, is left out, so its count can be short.", "Energies are from the valence-band top, and states are counted down to −12 eV, or −17 for Te 5s. A shell may have gaps between its marks, so its centre is a mean and needn't be a level. Weight in a distant band can pull a mark far out, and the centre too.", "The U lowers the filled states of the shell that it acts on and raises the empty ones, so these figures depend on its size.", "The shares of the highest filled and the lowest empty state are means over any states that are degenerate with them. Those within 0.3 eV can differ, since a flatter band nearby can outweigh that state.", "The rest of the states lies in shells that aren't named, such as most elements' outer s, or in no orbital, as between the atoms. Most metals' empty p shells aren't projected on, so their neighbours' counts and shares take in part of that weight.", "The empty d shell of Ca is projected on for the shares, and not for the counts.", "The d shell of Ca is wide enough to take in part of the neighbours' states, so its weight in the filled states can be too high.", "These states are calculated without spin–orbit coupling, which would split Te 5p.", "The remaining notes are on the crystal's structure and ground state.", "In our tests on ten oxides and oxychlorides of divalent Cu, the gap in r²SCAN with a U missed measured ones by 0.4 eV on average, and was from 1.0 too narrow to 0.4 too wide.", "r²SCAN+U can choose the wrong magnetic order, or give one to a crystal that really has none."], "caution": "The crystal's structure or ground state is in some doubt; see the notes after the results.", "values": {"filled_shells": {"Cu 3d": {"electrons_per_atom": 9.2, "centre_eV": -3.25, "lower_mark_eV": -5.2, "upper_mark_eV": -0.9}, "Te 5s": {"electrons_per_atom": 0.7, "centre_eV": -9.75, "lower_mark_eV": -10.6, "upper_mark_eV": -6.1}, "Te 5p": {"electrons_per_atom": 1.2, "centre_eV": -5.65, "lower_mark_eV": -7.8, "upper_mark_eV": -3.0}, "O 2p": {"electrons_per_atom": 5.1, "centre_eV": -2.58, "lower_mark_eV": -6.0, "upper_mark_eV": -0.6}}, "shares_within_0.3_eV_of_the_valence_band_top_percent": {"O 2p": 78, "Cu 3d": 18, "Ca 3d": 1, "the rest": 2}, "shares_within_0.3_eV_of_the_conduction_band_bottom_percent": {"Cu 3d": 66, "O 2p": 25, "Te 5s": 1, "Ca 3d": 1, "Te 5p": 1, "the rest": 5}, "shares_of_the_highest_filled_state_percent": {"O 2p": 82, "Cu 3d": 15, "Ca 3d": 1, "the rest": 2}, "shares_of_the_lowest_empty_state_percent": {"Cu 3d": 63, "O 2p": 25, "Te 5s": 4, "Ca 3d": 2, "the rest": 6}}, "structure": {"cell": {"a": 6.231, "b": 9.341, "c": 7.368, "beta": 111.09}, "sites": [["Ca", "4e", 0, 0.3277, 0.25], ["Cu", "4e", 0, 0.6765, 0.25], ["Te", "4a", 0, 0, 0], ["O", "4e", 0, 0.0723, 0.25], ["O", "8f", 0.0751, 0.1949, 0.579], ["O", "8f", 0.1795, 0.467, 0.9307]], "relaxed_in": "r²SCAN+U (U = 3 eV on Cu)", "starting_structure": "a calculated one from the Alexandria database"}, "ground_state": {"method": "r²SCAN+U", "program": "our DFT code", "energy_above_hull_meV_per_atom": 43, "magnetic_order": "antiferromagnetic"}, "notes_on_the_results": {"notes": ["The remaining notes are on the crystal's structure and ground state.", "The electrons with a U may settle in several states, and this is the lowest that a search found in this cell."]}, "run_times": {"this_property": ["Our DFT code, r²SCAN+U single point with density of states, 2 runs (32 atoms, 60 k-points, 480-point k-mesh for the density of states, spin-polarised): 2.6 to 3.6 min each on 16 vCPUs (AMD EPYC).", "Of these, the runs added for the analysis of the shells (methods run: r²SCAN+U) used 58 vCPU-minutes.", "Of these, the runs added for the analysis of the band edges (methods run: r²SCAN+U) used 42 vCPU-minutes.", "A calculation may also rest on runs that weren't added for it."]}}